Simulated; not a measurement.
{"formula": "Sc2(SeO3)3", "space_group": "P6_3/m", "property": "point defect", "of": {"defect": "Zn on Sc's site"}, "method": {"name": "HSE06 supercell at one k-point, with the atoms held where r²SCAN left them after a search in PBEsol, and corrected for its size", "program": "VASP 6.6.1, with our DFT code for the band gap and the permittivities, and pydefect 0.10.1 for the correction"}, "notes": ["Charges from +1 to −1 were calculated, in a supercell of 84 atoms whose images lie 11.2 Å apart. There, at one mean-value k-point, away from Γ, VASP relaxed nine defect structures with PBEsol, and then, with r²SCAN, the best at each charge that the defect held. A relaxation stops, often at its first step in the second functional, once it is predicted to gain under 4 meV more in the first or 8 meV in the second, and that gain is counted. One that runs out of steps may have up to 50 meV left. The size correction (after Kumagai and Oba) uses a static permittivity of 7.5 to 9.1 by axis.", "No charge more negative than −1 was calculated, so any level at which this Zn takes electrons into its own s shell is missing. Each charge's spin was chosen at a k-point that splits degenerate levels, and in PBEsol unless another came close there, so a higher one may be the true one. Only the nearest neighbours are listed, so longer bonds may be left out.", "The remaining notes are on the crystal's structure and ground state.", "The gap in r²SCAN is typically 20 to 30% too narrow, by our tests."], "caution": "Some of these results are doubtful; see the notes after them.", "structure": {"cell": {"a": 8.187, "c": 7.671}, "sites": [["Sc", "4f", "1/3", "2/3", 0.0449], ["Se", "6h", 0.3018, 0.0319, 0.25], ["O", "6h", 0.1275, 0.509, 0.25], ["O", "12i", 0.1678, 0.7489, 0.5783]], "relaxed_in": "r²SCAN", "starting_structure": "a measured one from the Crystallography Open Database"}, "values": {"host_band_gap_eV": 5.71, "stable_charges": null, "transition_levels": [{"charges": "+1/-1", "above_valence_band_eV": null, "below_conduction_band_eV": null}]}, "ground_state": {"method": "r²SCAN", "program": "our DFT code", "energy_above_hull_meV_per_atom": 0, "magnetic_order": "none"}, "notes_on_the_results": {"notes": ["VASP then ran HSE06 on two of the defect's structures and on the perfect cell, with the atoms held. Those are the states that were stable in r²SCAN or might become so, and the hybrid hasn't tested any other charge. The valence-band top is the perfect cell's highest level, moved by r²SCAN's step from its k-point to the true top, and the gap of 5.7 eV is HSE06's by our DFT code.", "The study in r²SCAN has these doubts. At a charge of +1, but for the move of the valence-band top to HSE06's, holes are bound hardly more deeply than in the perfect crystal, if at all, and may lie on the host. So that charge isn't counted. Whether a charge more positive than 0 is stable isn't known, since that turns on an energy that this method can't give. The hybrid ran only on its structures, so a level beside a charge of +1 isn't settled here either.", "As the Fermi level rises through the gap, the defect's charge seems to go from +1 to −1. (+1/−1) isn't settled: at a charge of 0, the search for a trapped hole found only one that has at most a quarter of its orbital on any one atom, and whose depth this method can't give. Such a carrier can still be a small polaron that one atom shares with its neighbours. By r²SCAN or r²SCAN+rVV10, with the self-interaction taken out, most that we examined had over two thirds of their orbital on seven atoms. Whatever that state's energy, the charges +1 and −1 cross 0.62 eV above the valence-band top and 5.09 eV below the conduction-band bottom, so the acceptor level is at least that deep. The charge of +1 may not be stable at all, since the state at a charge of 0 may lie lower.", "Counting from the valence-band top, the study from r²SCAN's energies, in the same gap, has (+1/−1) unsettled at 0.95 eV. Not all of that study's levels are settled.", "At a charge of −1, it has 6 O at 2.01 to 2.26 Å, where Sc had 6 O at 2.02 to 2.19 Å. At a charge of +1, with two unpaired electrons and 54% of the atoms' spin on six O, it has 6 O at 2.00 to 2.11 Å, where Sc had 6 O at 2.02 to 2.19 Å.", "HSE06 often makes so wide a gap too narrow, by a few tenths of an eV or, in the widest, by over 2 eV, so levels may lie further from one edge or both than is given, and one just inside the true gap may be missed."], "on_the_method": {"known_error": "Only two deep acceptors' levels were checked, which were 0.06 and 0.13 eV deeper than measured."}}, "run_times": {"this_property": ["Our DFT code, r²SCAN single point (28 atoms, 3×3×3 k-mesh): 9 s on 4 vCPUs (Intel Xeon 6975P-C).", "Our DFT code, HSE06 single point with band energies (28 atoms, 3×3×3 k-mesh, bands at 1 k-point): 2.0 min on 16 vCPUs (Intel Xeon).", "Our DFT code, r²SCAN single point with band energies (28 atoms, 4×4×4 k-mesh, bands at 4 k-points): 30 s on 4 vCPUs (Intel Xeon).", "Our DFT code, r²SCAN DFPT Γ-point phonons, permittivity and Born charges with their ground state (28 atoms, 3×3×3 k-mesh, further k-points of its own for the field's response): 78 s on 16 vCPUs (AMD EPYC).", "pydefect, finite-size charge corrections, 20 runs: 1 to 4 s each on 4 vCPUs (AMD EPYC), summing to 47 s.", "Its runs, timed or not, include those on the perfect crystal, and the semilocal search for the defect's structures."]}}